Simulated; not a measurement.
{"formula": "ThMg2", "space_group": "Fd-3m", "property": "phonon-limited electrical resistivity", "method": {"name": "Harmonic phonons and their coupling to the electrons by linear response in r²SCAN, without spin–orbit coupling, and then the Boltzmann equation, whose result our own script scales to the converged plasma energy", "program": "dft", "known_error": "In our tests it gave 0.35 to 1.6 times the measured resistivities of 37 compounds, and typically 0.85 times."}, "notes": ["The mesh of phonons stands for a supercell 12 Å wide. The electrons' smearing of 0.4 eV, with which the phonons were calculated, can hide a weak charge-density wave. For the sums over the Fermi surface, the phonons and their coupling were interpolated onto a much denser mesh.", "The mean free path isn't scaled to the converged plasma energy, and its convergence with the mesh for the Fermi surface wasn't checked. With an eighth of the points on the mesh for the Fermi surface, the resistivity comes out within 1%, and the wire's differs by under 1%. The full mesh's density of states is within 3% of the converged one. The phonons' own mesh wasn't refined.", "Spin–orbit coupling is left out, which may matter with Th.", "In our tests on 20 superconductors, λ in r²SCAN was typically 1.5 times the value inferred from experiment."], "caution": "Some of these results are doubtful; see the notes after them.", "structure": {"origin_choice": 2, "cell": {"a": 8.556}, "sites": [["Th", "8a", 0.125, 0.125, 0.125], ["Mg", "16d", 0.5, 0.5, 0.5]], "relaxed_in": "r²SCAN", "starting_structure": "a measured one from the Crystallography Open Database"}, "values": {"resistivity_300K_microohm_cm": 57, "resistivity_rise_300K_percent_per_K": 0.34, "resistivity_77K_microohm_cm": 13, "resistivity_of_8nm_wire_along_best_of_three_axes_300K_microohm_cm": 76, "current_weighted_mean_free_path_300K_nm": 3.0, "drude_lifetime_300K_fs": 6.3, "electronic_thermal_conductivity_by_wiedemann_franz_300K_W_per_m_K": 13, "plasma_energy_eV": 3.7, "root_mean_square_fermi_speed_1e6_m_per_s": 0.41, "states_of_both_spins_at_fermi_level_per_eV_per_atom": 0.79, "electron_phonon_coupling_lambda": 0.66, "transport_electron_phonon_coupling": 0.65, "phonon_energy_below_which_half_of_the_transport_coupling_lies_meV": 6.5, "phonon_energy_below_which_half_of_the_resistivity_at_77K_lies_meV": 6.2}, "ground_state": {"method": "r²SCAN", "program": "dft", "energy_above_hull_meV_per_atom": 4, "magnetic_order": "none"}, "notes_on_the_results": {"notes": ["The density of states is averaged over much less than 0.1 eV, and a mean over that range differs from it.", "In μΩ cm, the resistivity is 1207 times the transport coupling, λ_tr, over the square of the plasma energy in eV, times 0.99 for how fully 300 K excites the phonons, and times 1.00 for the rest: the current favours the states that scatter least, and the bands change within kT of the Fermi level. The rise with temperature and the value at 77 K are by Ziman's formula, which at 77 K lay 10 to 80% above the full Boltzmann equation in our tests.", "The mean free path is so short that a real crystal's resistivity would begin to saturate, below the value given. The wire is a square one along an edge of the cubic cell, whose walls scatter every electron diffusely. Wires in other directions may differ: in our two tests on cubic metals, they gave up to 7% more in NiAl, and about twice as much in ReO₃."]}, "run_times": {"this_property": ["r²SCAN single point, 2 runs (6 atoms): 8 s (4×4×4 k-mesh) and 9 s (8×8×8 k-mesh) on 4 vCPUs (Intel Xeon).", "r²SCAN relaxation (6 atoms, 6×6×6 k-mesh, 2 steps): 9 s on 4 vCPUs (Intel Xeon).", "r²SCAN DFPT electron–phonon coupling with its ground state, Boltzmann resistivity and Eliashberg equations (6 atoms, 6×6×6 k-mesh, 2×2×2 q-mesh, 16×16×16 fine k- and q-mesh): 5.7 min on 16 vCPUs (AMD EPYC).", "Together these used 93 vCPU-minutes."]}}